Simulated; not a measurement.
{"material": "amorphous SiO₂/largely crystalline HfO₂ with an oxide layer of 75% Zr and 25% Lu", "family": "dipole layers between amorphous silica and largely crystalline hafnia", "design": {"dopant": "Zr", "codopant": "Lu", "share": 25}, "added_cations_1e14_per_cm2": {"Lu": 1.81, "Zr": 5.44}, "method": "Learned potentials made this structure. NEP89 quenched the two films, and PET-MAD relaxed them, and then, with every mass set to 25 u, melted the middle of the stack at 5000 K, held it at 3200 K for 4.5 ps, cooled it to 1400 K in 9 ps and then to 100 K, and relaxed it. r²SCAN at 500 eV (PAW, Γ point, dipole correction) then relaxed it for up to 12 steps, towards 0.12 eV/Å. Atoms tagged 0 stayed where the potentials put them, and those tagged 2 moved as one body. The undoped stacks' and crystalline oxides' values were calculated beforehand in the DFT code, with the same PAW files. A threshold shift is the vacuum step of a blank, which is the same stack with a layer of HfO₂, less this stack's.", "check_against_measurements": "This method missed its check: for six elements, differences between mean shifts were 0.32 V off, where 0.25 was allowed and predicting no change gives 0.44. That supports a large change's direction, and not its size. The other quantities are unchecked. No measured shift was compared for Lu. No measured shift was compared for Zr.", "limits": "There is no silicon channel, gate metal or fixed charge, and the layer was put at the interface by hand. The potentials have no explicit long-range electrostatics. PET-MAD's energies favour large dipoles more than r²SCAN's do, so it probably exaggerates differences between layers. The slab's free faces can set its gap. The melt's height is fixed by an assumed volume for each oxide, which the added thickness mostly repeats.", "note": "This is one small glass. Its step scatters from glass to glass by 0.6 to 1.2 V, depending on the layer, so only the mean of many is a prediction. A state's shares are as the DFT code divides it among the atoms, and another division would give other shares.", "zero_of_the_shifts": "The blank only adds HfO₂ to HfO₂, which should shift nothing, yet its vacuum step lies 0.26 ± 0.05 V from that of the stack with no layer, for an unknown cause. So the zero of these shifts is unsure by about that much, and those from the blank were mostly more negative than the measured ones. This layer's mean shift is negative from the blank and positive from the stack with no layer, so the calculation doesn't show which way it moves a threshold.", "threshold_shift_of_all_cells_V": {"mean": -0.093, "standard_error": 0.061, "cells": 127, "mean_from_the_stack_with_no_layer": 0.165}, "r2SCAN": {"vacuum_step_hafnia_less_silica_eV": -0.642, "slab_gap_eV": 3.599, "highest_filled_state_shares": {"O": 0.96, "Si": 0.0, "Hf": 0.04, "Zr": 0.0, "Lu": 0.0}, "lowest_empty_state_shares": {"O": 0.4, "Si": 0.01, "Hf": 0.35, "Zr": 0.24, "Lu": 0.01}, "threshold_shift_V": -0.274, "largest_force_left_eV_per_angstrom": 0.097, "dopants": {"Lu": {"effective_coordination_number": 5.18, "oxygen_bond_angstrom": 2.218, "share_of_its_oxygens_on_Si": 0.3, "share_of_its_oxygens_on_Hf": 0.6}, "Zr": {"effective_coordination_number": 5.37, "oxygen_bond_angstrom": 2.098, "share_of_its_oxygens_on_Si": 0.27, "share_of_its_oxygens_on_Hf": 0.69}}, "Si_O_Si_bridges": 44, "oxygens_on_one_Si": 8, "O_O_bonds": 0}, "structure_from_the_learned_potentials": {"cell_angstrom": [10.5, 10.5, 30.0], "elements": "O O O O O O O O O O Si O O Si O Si O Si Si Si O O Si O Si Si O O O O O O O O O Si Si Si Si O O O O Si Si Si Si O O O O O O Si O Si Si Si O Si Si O O O Si O O O O O O O O O Hf O O Hf O O O O Hf Hf O Hf Hf O O O O O O O Hf Hf Hf O O O Hf O O O O Hf O O O O O Hf Hf O O O O Hf O O O Hf Hf O O Hf Hf O O O Hf O Hf O O Hf Hf O Hf O Hf O O O Zr O O O O O O Zr Zr Lu O Lu O O Zr Zr O O O O Zr O O", "tags": "11111101011001100110110011000111111010000000110010101101010001010100000021221212222211112112111112211221111222121222221121212211222221111121221111111111111111111111111", "positions_angstrom": [[0.269, 5.143, 15.904], [3.998, 7.53, 13.352], [9.152, 10.054, 11.085], [1.092, 0.467, 10.457], [10.059, 5.169, 11.32], [6.327, 6.378, 12.66], [4.453, 9.65, 7.103], [9.843, 9.949, 13.614], [8.537, 1.467, 6.654], [8.284, 6.996, 10.792], [4.682, 6.287, 12.604], [7.376, 3.233, 5.341], [0.946, 4.693, 7.343], [3.036, 1.367, 13.122], [5.813, 0.335, 11.022], [6.876, 3.673, 9.265], [5.668, 2.308, 6.866], [5.919, 0.965, 12.519], [1.398, 2.063, 10.673], [7.638, 4.477, 6.382], [7.609, 4.578, 10.361], [6.995, 2.11, 9.679], [7.037, 1.801, 6.127], [3.736, 7.984, 9.162], [0.847, 9.75, 14.191], [10.246, 10.252, 9.897], [4.227, 7.091, 6.755], [0.634, 2.072, 6.935], [2.06, 8.692, 7.237], [7.394, 0.457, 13.053], [4.219, 5.011, 13.461], [4.268, 6.186, 11.03], [6.529, 4.216, 15.643], [0.208, 2.684, 11.59], [9.258, 8.898, 17.782], [10.15, 5.696, 7.367], [7.105, 7.5, 11.75], [1.544, 3.213, 7.673], [5.978, 0.838, 9.514], [6.539, 0.26, 5.75], [0.088, 8.867, 9.069], [5.784, 6.479, 8.732], [7.687, 3.846, 7.88], [4.573, 2.698, 7.992], [3.013, 7.93, 14.576], [4.915, 7.181, 9.917], [0.469, 8.68, 7.487], [9.09, 5.178, 6.242], [5.941, 8.113, 10.781], [5.279, 3.87, 8.907], [1.595, 8.353, 13.818], [10.352, 9.984, 6.711], [2.734, 1.97, 11.627], [8.572, 9.916, 12.605], [9.738, 0.863, 8.842], [10.387, 4.046, 12.448], [5.798, 6.813, 7.125], [8.893, 5.591, 10.319], [4.536, 1.378, 8.948], [9.944, 0.983, 7.241], [3.575, 8.362, 7.573], [3.723, 9.101, 15.414], [6.461, 5.6, 6.296], [1.788, 0.486, 13.706], [6.073, 9.755, 6.966], [5.934, 2.543, 12.895], [9.519, 5.755, 8.86], [6.605, 8.215, 6.814], [3.15, 3.108, 7.332], [6.627, 10.364, 8.382], [1.504, 2.949, 9.26], [10.481, 7.232, 6.97], [4.649, 1.313, 22.841], [0.503, 7.915, 20.294], [1.147, 8.034, 24.231], [1.144, 9.288, 22.648], [5.327, 7.771, 17.302], [6.395, 5.449, 23.13], [3.23, 2.617, 14.144], [1.149, 6.562, 22.843], [6.395, 4.074, 24.601], [8.143, 9.29, 22.648], [9.896, 5.451, 23.131], [4.648, 2.782, 24.232], [4.316, 4.997, 18.548], [8.307, 0.433, 17.246], [7.42, 7.657, 17.533], [1.942, 1.863, 18.626], [8.146, 6.565, 22.841], [7.705, 3.458, 19.538], [3.765, 7.599, 19.652], [1.15, 4.036, 22.651], [8.246, 0.399, 19.216], [3.859, 4.169, 16.085], [2.28, 8.871, 19.728], [0.936, 5.848, 19.876], [9.488, 9.182, 19.794], [2.898, 1.635, 24.658], [2.896, 4.076, 24.609], [1.65, 7.106, 18.265], [8.329, 1.872, 20.625], [9.892, 1.636, 24.658], [2.898, 6.886, 24.659], [6.231, 5.291, 20.938], [6.788, 1.679, 17.04], [6.776, 3.606, 17.651], [0.758, 10.267, 19.117], [6.396, 9.326, 24.606], [8.147, 1.318, 22.832], [4.646, 6.564, 22.839], [8.053, 7.638, 19.613], [9.894, 0.2, 23.131], [4.388, 4.347, 20.533], [6.395, 6.883, 24.658], [9.896, 6.886, 24.657], [4.652, 9.289, 22.646], [4.644, 4.037, 22.65], [2.896, 0.2, 23.131], [2.853, 0.046, 20.865], [6.464, 1.144, 21.065], [1.145, 1.312, 22.848], [4.651, 1.112, 20.281], [4.648, 8.034, 24.23], [10.213, 2.688, 19.821], [2.897, 9.327, 24.6], [8.146, 2.784, 24.227], [3.28, 3.198, 17.74], [3.185, 2.604, 20.741], [8.146, 4.042, 22.645], [6.401, 1.633, 24.655], [8.146, 8.034, 24.232], [9.895, 4.077, 24.602], [6.399, 0.197, 23.13], [1.772, 4.412, 18.555], [0.719, 9.615, 15.815], [1.239, 1.523, 20.459], [8.03, 5.57, 19.984], [8.682, 3.631, 16.961], [1.146, 2.786, 24.235], [9.189, 3.962, 13.504], [2.897, 5.448, 23.135], [9.891, 9.327, 24.603], [9.807, 5.459, 21.014], [9.896, 0.44, 21.078], [5.088, 3.538, 14.398], [7.808, 8.503, 12.776], [2.579, 6.668, 15.597], [4.456, 0.513, 13.166], [8.566, 6.9, 16.089], [3.624, 1.218, 16.79], [5.018, 2.739, 18.991], [3.703, 6.782, 17.871], [2.022, 4.484, 15.016], [8.596, 4.89, 15.247], [2.831, 9.426, 17.847], [0.17, 7.169, 16.711], [9.918, 5.516, 18.513], [1.56, 2.937, 16.365], [1.618, 0.476, 17.127], [0.039, 3.46, 17.751], [2.773, 5.388, 20.949], [5.044, 10.318, 18.907], [7.095, 5.657, 18.143], [1.251, 4.483, 13.226], [4.816, 9.976, 16.964], [10.115, 1.34, 17.107], [6.936, 9.534, 16.65]]}, "structure_after_r2SCAN": {"cell_angstrom": [10.5, 10.5, 30.0], "elements": "O O O O O O O O O O Si O O Si O Si O Si Si Si O O Si O Si Si O O O O O O O O O Si Si Si Si O O O O Si Si Si Si O O O O O O Si O Si Si Si O Si Si O O O Si O O O O O O O O O Hf O O Hf O O O O Hf Hf O Hf Hf O O O O O O O Hf Hf Hf O O O Hf O O O O Hf O O O O O Hf Hf O O O O Hf O O O Hf Hf O O Hf Hf O O O Hf O Hf O O Hf Hf O Hf O Hf O O O Zr O O O O O O Zr Zr Lu O Lu O O Zr Zr O O O O Zr O O", "tags": "11111101011001100110110011000111111010000000110010101101010001010100000021221212222211112112111112211221111222121222221121212211222221111121221111111111111111111111111", "positions_angstrom": [[0.408, 5.259, 15.712], [4.107, 7.632, 13.21], [9.137, 10.055, 11.041], [1.123, 0.435, 10.432], [10.095, 5.116, 11.266], [6.372, 6.37, 12.631], [4.453, 9.65, 7.103], [9.904, 9.992, 13.532], [8.537, 1.467, 6.654], [8.348, 6.992, 10.829], [4.728, 6.321, 12.545], [7.376, 3.233, 5.341], [0.946, 4.693, 7.343], [3.106, 1.425, 13.096], [5.844, 0.308, 11.011], [6.876, 3.673, 9.265], [5.668, 2.308, 6.866], [5.963, 1.002, 12.479], [1.422, 2.033, 10.65], [7.638, 4.477, 6.382], [7.604, 4.591, 10.355], [6.992, 2.111, 9.679], [7.037, 1.801, 6.127], [3.736, 7.984, 9.162], [0.914, 9.795, 14.094], [10.259, 10.252, 9.885], [4.227, 7.091, 6.755], [0.634, 2.072, 6.935], [2.06, 8.692, 7.237], [7.443, 0.511, 13.021], [4.211, 5.082, 13.416], [4.306, 6.163, 10.987], [6.658, 4.282, 15.51], [0.21, 2.609, 11.558], [9.383, 8.968, 17.59], [10.15, 5.696, 7.367], [7.141, 7.513, 11.736], [1.544, 3.213, 7.673], [5.978, 0.838, 9.514], [6.539, 0.26, 5.75], [0.088, 8.867, 9.069], [5.784, 6.479, 8.732], [7.687, 3.846, 7.88], [4.573, 2.698, 7.992], [3.12, 8.052, 14.422], [4.929, 7.191, 9.903], [0.469, 8.68, 7.487], [9.09, 5.178, 6.242], [5.975, 8.108, 10.759], [5.279, 3.87, 8.907], [1.715, 8.464, 13.623], [10.352, 9.984, 6.711], [2.767, 1.96, 11.586], [8.595, 9.946, 12.569], [9.738, 0.863, 8.842], [10.438, 3.994, 12.387], [5.798, 6.813, 7.125], [8.907, 5.578, 10.32], [4.536, 1.378, 8.948], [9.944, 0.983, 7.241], [3.575, 8.362, 7.573], [3.816, 9.244, 15.229], [6.461, 5.6, 6.296], [1.842, 0.6, 13.759], [6.073, 9.755, 6.966], [5.978, 2.592, 12.78], [9.519, 5.755, 8.86], [6.605, 8.215, 6.814], [3.15, 3.108, 7.332], [6.627, 10.364, 8.382], [1.504, 2.949, 9.26], [10.481, 7.232, 6.97], [4.83, 1.316, 22.615], [0.653, 7.985, 20.079], [1.328, 8.037, 24.005], [1.325, 9.291, 22.422], [5.447, 7.82, 17.067], [6.577, 5.452, 22.904], [3.352, 2.696, 14.06], [1.33, 6.565, 22.617], [6.576, 4.077, 24.375], [8.324, 9.293, 22.422], [10.077, 5.454, 22.905], [4.83, 2.785, 24.006], [4.528, 5.029, 18.356], [8.462, 0.502, 17.025], [7.544, 7.732, 17.34], [2.004, 1.962, 18.376], [8.327, 6.568, 22.615], [7.88, 3.537, 19.366], [3.934, 7.647, 19.393], [1.331, 4.039, 22.425], [8.434, 0.506, 18.994], [3.979, 4.296, 15.958], [2.452, 8.922, 19.479], [1.11, 5.933, 19.686], [9.64, 9.262, 19.582], [3.079, 1.638, 24.432], [3.077, 4.078, 24.383], [1.826, 7.215, 18.066], [8.499, 1.947, 20.439], [10.073, 1.639, 24.432], [3.079, 6.889, 24.433], [6.42, 5.345, 20.733], [6.974, 1.762, 16.818], [6.915, 3.666, 17.528], [0.914, 10.331, 18.9], [6.577, 9.329, 24.38], [8.328, 1.321, 22.606], [4.828, 6.567, 22.613], [8.192, 7.721, 19.416], [10.075, 0.203, 22.906], [4.582, 4.421, 20.324], [6.576, 6.886, 24.432], [10.077, 6.889, 24.431], [4.834, 9.292, 22.42], [4.825, 4.04, 22.424], [3.077, 0.203, 22.905], [3.025, 0.103, 20.635], [6.646, 1.193, 20.849], [1.327, 1.316, 22.622], [4.84, 1.156, 20.068], [4.829, 8.037, 24.004], [10.379, 2.75, 19.625], [3.078, 9.33, 24.374], [8.328, 2.787, 24.001], [3.438, 3.244, 17.588], [3.356, 2.674, 20.417], [8.328, 4.045, 22.419], [6.582, 1.636, 24.429], [8.327, 8.037, 24.006], [10.076, 4.08, 24.376], [6.58, 0.2, 22.904], [1.94, 4.524, 18.34], [0.808, 9.567, 15.705], [1.399, 1.555, 20.233], [8.216, 5.671, 19.78], [8.847, 3.69, 16.831], [1.328, 2.788, 24.009], [9.248, 3.914, 13.443], [3.078, 5.45, 22.909], [10.072, 9.33, 24.377], [9.99, 5.498, 20.802], [10.067, 0.496, 20.864], [5.201, 3.628, 14.304], [7.807, 8.546, 12.762], [2.722, 6.79, 15.431], [4.511, 0.557, 13.137], [8.686, 7.004, 15.893], [3.804, 1.328, 16.63], [5.247, 2.776, 18.78], [3.856, 6.781, 17.63], [2.148, 4.569, 14.855], [8.733, 4.958, 15.149], [2.992, 9.559, 17.644], [0.286, 7.275, 16.563], [10.086, 5.644, 18.32], [1.702, 3.03, 16.174], [1.765, 0.559, 16.9], [0.21, 3.514, 17.583], [2.958, 5.449, 20.737], [5.233, 10.357, 18.719], [7.264, 5.73, 17.949], [1.331, 4.44, 13.086], [4.965, 10.049, 16.774], [10.279, 1.395, 16.876], [7.061, 9.612, 16.47]]}, "run_times": ["melt and quench of 2 cells with the learned potential PET-MAD, 64 runs (167 atoms): 2,313 to 8,141 s each on 4 vCPUs (AMD EPYC, Intel Xeon).", "r²SCAN relaxation, 128 runs (167 atoms): 123 to 738 s each on 16 vCPUs (AMD EPYC, Intel Xeon).", "HSE06 single point, 4 runs (167 atoms): 659 to 696 s each on 16 vCPUs (AMD EPYC)."]}